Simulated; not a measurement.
{"formula": "Y2NiCu", "space_group": "P2_1/m", "property": "relaxed structure and formation energy", "method": {"name": "r²SCAN", "program": "dft", "known_error": "On alloys and other crystals with few anions or none in our tests, it missed measured formation enthalpies by 0.05 eV per atom and volumes by 1.5% on average. Its competing phases and elements may have used any of our builds. Put on one zero, their energies agreed within 0.13 meV per atom in nine of ten, but about one magnetic run in fifty ended in another state."}, "notes": ["A learned potential took the relaxation's first steps, and DFT finished it. No distortion of lower symmetry was looked for, except any that an order of spins or orbitals brings, so the crystal may be unstable against one.", "The hull is built from a list of measured and predicted phases of these elements, in the same method. Most of those were relaxed by a learned potential and then loosely by DFT, which in a few left the potential's cell as it was.", "In our tests the cohesive energies of 22 transition metals missed by 0.4 eV per atom on average, and a compound carries its elements' errors in proportion.", "The states at the Fermi level are averaged over about 0.1 eV.", "A label such as Y1 counts that element's sites, in the structure's order.", "The formation energy is relative to hcp Y (ferromagnetic in r²SCAN, unlike the real metal; the moments lower that metal by about 40 meV per Y atom), ferromagnetic fcc Ni and fcc Cu."], "values": {"formation_energy_eV_per_atom": -0.312, "energy_above_hull_meV_per_atom": 0, "cohesive_energy_eV_per_atom": 4.51, "band_gap_eV": 0.0, "states_at_fermi_level_per_eV_per_atom": 0.61, "unenhanced_sommerfeld_coefficient_mJ_per_K2_per_mol_of_atoms": 1.45, "density_g_per_cm3": 6.01, "volume_Å3_per_atom": 20.73, "magnetic_order": "none", "dimensions_of_bonding": 3, "is_polar": false, "nearest_neighbours_Å": {"Ni–Cu": 2.61, "Y–Cu": 2.82, "Y–Ni": 2.82}, "neighbours": {"Y1": "3 Cu (1 at 2.83 and 2 at 2.97 Å), 4 Ni (1 at 2.86, 2 at 2.95 and 1 at 2.96 Å) and 8 Y at 3.59 to 3.80 Å", "Y2": "3 Ni (1 at 2.82 and 2 at 2.94 Å), 4 Cu (1 at 2.82 and 3 at 2.96 Å) and 8 Y at 3.53 to 3.80 Å", "Ni": "2 Cu at 2.61 Å and 7 Y at 2.82 to 2.96 Å", "Cu": "2 Ni at 2.61 Å and 7 Y at 2.82 to 2.97 Å"}, "lowest_mixture_of_other_formulas": [{"formula": "Y4NiCu3", "space_group": "Pm", "share_of_atoms": 0.667, "formation_energy_eV_per_atom": -0.282, "structure_is_by_analogy": true}, {"formula": "YNi", "space_group": "Pnma", "share_of_atoms": 0.333, "formation_energy_eV_per_atom": -0.374, "structure_is_from": "the Materials Project"}], "energy_above_that_mixture_meV_per_atom": 0}, "structure": {"cell": {"a": 5.424, "b": 4.356, "c": 7.487, "beta": 110.37}, "sites": [["Y", "2e", 0.2192, 0.25, 0.4332], ["Y", "2e", 0.2265, 0.25, 0.9282], ["Ni", "2e", 0.6379, 0.25, 0.284], ["Cu", "2e", 0.6435, 0.25, 0.7854]], "relaxed_in": "r²SCAN", "before_relaxation": {"source": "a calculated one from the Open Quantum Materials Database", "space_group": "P2_1/m", "cell": {"a": 5.448, "b": 4.365, "c": 7.452, "beta": 110.08}, "sites": [["Y", "2e", 0.2175, 0.25, 0.4327], ["Y", "2e", 0.2252, 0.25, 0.9282], ["Ni", "2e", 0.6415, 0.25, 0.285], ["Cu", "2e", 0.6467, 0.25, 0.7856]]}}, "notes_on_the_results": {"notes": ["Another structure of this formula, one built by analogy with a form of Er₂NiCu, in space group Amm2, lies 5 meV per atom above the crystal, which counts as a tie, and has nearly the same volume.", "No lower state came from starting with parallel or opposed spins."]}, "run_times": {"relaxation_and_ground_state": ["The learned potential PET-OMat, first guess at the structure, which DFT may not use (8 atoms): 9 s on 4 vCPUs (AMD EPYC).", "r²SCAN single point, 9 runs (8 atoms): from 7 s (192 k-points, light settings) to 24 s (210 k-points, spin-polarised, light settings) on 4 vCPUs (AMD EPYC), summing to 2.6 min.", "r²SCAN single point, 3 runs: from 11 s (8 atoms, 560 k-points) to 20 s (16 atoms, 96 k-points, spin-polarised, light settings) on 16 vCPUs (AMD EPYC), summing to 49 s.", "r²SCAN relaxation, 2 runs (8 atoms): 11 s (240 k-points, 5 steps) and 20 s (560 k-points, 4 steps) on 16 vCPUs (AMD EPYC).", "r²SCAN single point with band energies (8 atoms, 270 k-points, bands at 388 k-points): 14 s on 16 vCPUs (AMD EPYC).", "Together these used 36 vCPU-minutes."]}}